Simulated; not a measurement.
{"material": "amorphous Nb₃₆Ti₃₆Ta₂₈ oxide", "family": "optical oxide films and glasses", "design": {"base": "Ta", "second": "Nb", "second_percent": 36, "third": "Ti", "third_percent": 36, "fourth": null, "fourth_percent": 0}, "nominal_atomic_percent": {"Nb": 10.84, "O": 69.88, "Ta": 8.43, "Ti": 10.84}, "method": "The learned potential PET-MAD-S 1.6 cooled 6 melts of about 102 atoms (starting temperature 4000 to 4500 K) at 88 to 99 K/ps, with its pressure corrected to DFT's, to 45% of their starting temperature, and then to 300 K in a few ps. r²SCAN+rVV10 then relaxed each glass's atoms and volume at 0 K. Springs kept the hot anions from pairing. So fast a quench leaves more disorder than a real glass has, and the composition may really crystallise or unmix. VASP then calculated the cells in r²SCAN+rVV10 at one k-point, without spin. A learned potential proposes how the ions follow a strain or a field, and directions in which it slides are pinned. That can leave one cell's modulus a fifth too high. The moduli are Voigt's averages, an upper bound. Neighbours are counted within 1.32 times the cation's usual distance to its three nearest anions, and their means are over the cations. The mean bond length averages each kind of bond's median. The formation energy is from the elements' crystals and molecules, with no correction. The electrons' responses are plain r²SCAN's. The spectrum is of independent electrons on a finer mesh, with the empty bands raised by HSE06's shift. Tauc's line is fitted where α is 30,000 to 200,000 per cm, and no gap is given where it ends well below the cells' lowest transitions. The index is at 633 nm, from ε∞ in a finite field, with that spectrum's dispersion.", "check_against_measurements": {"summary": "Against measurements on dense films and bulk glasses of oxides and oxynitrides, this method's mean error, and its root-mean-square error in a change, were: density 1% low and 5% (45 cases); Young's modulus 18% low and 21% (29 cases); index 1% high and 3% (34 cases); dielectric constant κ 3% low and 37% (76 cases); Tauc gap 13% low and 23% (31 cases, and 1 with no value). Over amorphous materials of all sorts, they were 1% high and 2% for 50 bond lengths, and 1% high and 13% for 53 coordination numbers. No formation energy or thermal conductivity was compared.", "properties": {"density": {"bar": "met", "least_change_taken_as_resolved": "12%"}, "Young's modulus": {"bar": "missed, with an error in a change of 21% (23% among films), against a bar of 11% and 64% for predicting no change", "least_change_taken_as_resolved": "26%"}, "refractive index": {"bar": "missed, with an error in a change of 4.1% among films, against a bar of 3.5% and 19% for predicting no change", "least_change_taken_as_resolved": "7%"}, "dielectric constant κ": {"bar": "missed, with an error in a change of 37% (45% among films), against a bar of 15% and 90% for predicting no change", "least_change_taken_as_resolved": "57%"}, "Tauc gap": {"bar": "missed, with an error in a change of 23%, against a bar of 9% and 39% for predicting no change", "least_change_taken_as_resolved": "26%"}, "mean bond length": {"bar": "missed, with an error in a change of 2.7% among films, against a bar of 2% and 22% for predicting no change", "least_change_taken_as_resolved": "4%"}, "mean coordination number": {"bar": "missed, with an error in a change of 13% (15% among films), against a bar of 10% and 69% for predicting no change", "least_change_taken_as_resolved": "17%"}}}, "density_g_per_cm3": {"mean": 5.131, "standard_error": 0.032, "cells": 6}, "youngs_modulus_gpa": {"mean": 81.606, "standard_error": 3.813, "cells": 6}, "refractive_index": {"mean": 2.219, "standard_error": 0.003, "cells": 4}, "static_dielectric_constant": {"mean": 23.092, "standard_error": 0.751, "cells": 4}, "tauc_gap_ev": {"mean": 4.177, "standard_error": 0.056, "cells": 4}, "mean_coordination": {"mean": 5.56, "standard_error": 0.056, "cells": 6}, "mean_bond_length_angstrom": {"mean": 1.944, "standard_error": 0.004, "cells": 6}, "formation_energy_ev_per_atom": {"mean": -3.03, "standard_error": 0.004, "cells": 6}, "neighbours": {"Nb": {"O": {"number": 5.742, "median_distance_angstrom": 1.966}}, "O": {"Nb": {"number": 0.888, "median_distance_angstrom": 1.966}, "Ta": {"number": 0.696, "median_distance_angstrom": 1.958}, "Ti": {"number": 0.813, "median_distance_angstrom": 1.908}}, "Ta": {"O": {"number": 5.712, "median_distance_angstrom": 1.958}}, "Ti": {"O": {"number": 5.258, "median_distance_angstrom": 1.908}}}, "spectrum": {"note": "Near and below the gap it includes the defect states that so fast a quench leaves.", "photon_energy_ev": [3.2, 3.7, 4.2, 4.7, 5.2, 5.7, 6.2, 6.7, 7.2], "epsilon_2": [0.0, 0.0, 0.053, 1.049, 3.615, 5.518, 6.052, 5.898, 5.466]}, "notes_on_the_results": {"remarks": ["HSE06's highest filled and lowest empty levels at Γ, which may be a defect's, lie 4.18, 4.24, 3.84, 4.44 eV apart in the cells. It puts the six levels on each side of the gap 1.12 eV further apart, on average, than r²SCAN does.", "Tauc's line is fitted to the cells' mean r²SCAN spectrum of independent electrons, raised by that much, where α is 30,000 to 200,000 cm⁻¹. α first reaches 10,000 cm⁻¹ at 4.30 eV and 100,000 cm⁻¹ at 4.75 eV.", "The cells' own indices are 2.211, 2.218, 2.225, 2.221, and those cells' mean density is 5.141 g/cm³."]}, "run_times": ["melt and quench on the learned potential PET-MAD-S 1.6, 6 runs (96 to 103 atoms): 4,883 to 11,215 s each on 4 vCPUs (AMD EPYC, Intel Xeon).", "r²SCAN+rVV10 relaxation in VASP, 6 runs (96 to 103 atoms): 666 to 1,771 s each on 16 vCPUs (AMD EPYC, Intel Xeon).", "r²SCAN response to a field in VASP, 4 runs (96 to 103 atoms): 1,650 to 4,510 s each on 16 vCPUs (AMD EPYC, Intel Xeon).", "r²SCAN+rVV10 force constants in VASP, 4 runs (96 to 103 atoms): 596 to 1,116 s each on 16 vCPUs (AMD EPYC, Intel Xeon).", "r²SCAN+rVV10 elastic constants in VASP, 6 runs (96 to 103 atoms): 1,048 to 2,642 s each on 16 vCPUs (AMD EPYC, Intel Xeon).", "HSE06 levels in VASP, 4 runs (96 to 103 atoms): 203 to 371 s each on 16 vCPUs (AMD EPYC, Intel Xeon).", "r²SCAN optical spectrum in VASP, 4 runs (96 to 103 atoms): 576 to 1,287 s each on 16 vCPUs (AMD EPYC, Intel Xeon).", "r²SCAN response to a field in VASP (again, by damped steps, as the Born charges had missed their sum rule) (103 atoms): 5,906 s on 16 vCPUs (AMD EPYC)."]}